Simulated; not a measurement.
{"material": "amorphous Ta₆₀Nb₂₃La₁₇ oxide", "nominal_atomic_percent": {"La": 5.11, "Nb": 6.91, "O": 69.97, "Ta": 18.02}, "how_its_cells_were_made": "The learned potential PET-MAD-S 1.6 cooled 6 melts of about 100 atoms (starting temperature 3900 to 4400 K) at 85 to 98 K/ps, with its pressure corrected to DFT's, to 45% of their starting temperature, and then to 300 K in a few ps. VASP, in r²SCAN+rVV10 without spin, then relaxed each glass's atoms and volume at 0 K. Springs kept the hot anions from pairing. So fast a quench leaves more disorder than a real glass has, and the composition may really crystallise or unmix.", "cell": "Number 3 of 6. One cell's values scatter about the glass's.", "atoms_in_the_cell": {"La": 5, "Nb": 7, "O": 70, "Ta": 18}, "structure": {"method": "A learned potential's quench, last relaxed in r²SCAN+rVV10 by our DFT code.", "cubic_cell_side_angstrom": 11.4, "positions_angstrom": {"La": [[2.8, 10.63, 4.94], [5.92, 10.63, 0.34], [6.97, 3.21, 10.85], [5.28, 9.14, 8.07], [0.26, 1.22, 2.87]], "Nb": [[1.93, 5.18, 1.23], [5.0, 5.17, 8.44], [7.43, 0.21, 8.02], [10.55, 9.39, 2.26], [7.43, 8.54, 4.82], [2.81, 3.02, 3.93], [11.19, 8.86, 5.02]], "O": [[6.16, 11.09, 9.35], [4.71, 0.28, 4.22], [9.86, 3.27, 7.51], [2.28, 1.88, 10.42], [7.07, 4.63, 3.99], [4.54, 3.38, 3.37], [6.03, 8.4, 5.93], [3.21, 10.15, 7.3], [0.52, 5.07, 6.28], [3.6, 8.75, 3.77], [8.0, 6.29, 0.23], [11.07, 1.38, 9.01], [8.44, 6.89, 5.36], [6.12, 6.85, 8.39], [11.37, 8.83, 8.59], [11.12, 6.95, 4.78], [3.16, 5.18, 8.13], [7.92, 4.95, 9.29], [2.25, 8.43, 0.4], [5.57, 4.89, 6.69], [0.81, 3.72, 0.47], [0.62, 10.58, 1.34], [9.35, 5.31, 2.19], [3.36, 6.37, 1.88], [3.51, 3.83, 0.73], [6.74, 0.15, 2.49], [5.9, 2.52, 5.37], [4.75, 6.03, 4.18], [2.64, 1.67, 2.13], [6.2, 0.39, 6.66], [0.35, 6.17, 1.38], [7.45, 10.45, 4.83], [7.72, 9.71, 7.73], [8.78, 7.68, 9.25], [1.66, 4.11, 3.0], [9.61, 4.29, 4.79], [2.46, 5.89, 10.93], [1.62, 10.53, 9.73], [9.92, 6.0, 7.62], [9.87, 8.97, 6.42], [10.38, 5.73, 10.42], [5.31, 1.64, 0.22], [9.77, 3.14, 10.33], [8.01, 1.69, 9.18], [9.18, 0.51, 7.14], [1.26, 8.84, 6.19], [4.88, 8.23, 1.12], [10.99, 1.29, 0.1], [8.13, 0.87, 0.21], [3.55, 11.09, 0.48], [1.22, 2.41, 7.06], [7.55, 3.05, 1.7], [0.54, 11.3, 7.04], [3.81, 8.23, 9.68], [10.72, 1.73, 5.06], [0.3, 10.51, 4.21], [9.65, 11.24, 2.31], [5.33, 6.02, 10.6], [0.46, 8.42, 2.99], [9.44, 8.94, 3.72], [0.61, 4.07, 8.99], [9.38, 10.61, 9.59], [6.58, 8.65, 10.45], [9.94, 8.28, 0.82], [3.09, 3.91, 5.63], [2.05, 1.45, 4.57], [6.5, 8.08, 3.26], [9.83, 2.51, 2.5], [7.9, 1.87, 3.97], [5.32, 3.59, 9.2]], "Ta": [[8.29, 1.16, 2.14], [9.59, 1.02, 10.21], [9.73, 4.59, 8.91], [9.93, 6.37, 0.69], [5.47, 4.28, 4.87], [6.42, 0.72, 4.68], [7.13, 6.97, 10.07], [1.4, 9.97, 7.89], [10.73, 1.63, 6.84], [1.98, 10.18, 0.13], [9.98, 5.85, 5.74], [0.56, 2.69, 10.35], [3.83, 7.21, 11.2], [8.65, 3.88, 3.17], [3.51, 2.03, 0.52], [4.62, 7.49, 3.0], [1.75, 4.15, 7.16], [9.51, 9.1, 8.34]]}}, "density": {"method": "The volume that VASP's r²SCAN+rVV10 gave after the learned potential's quench.", "known_error": "It was 4% from the measured density (root mean square) in 45 oxide glasses and dense films.", "g_per_cm3": 6.41}, "thermal_conductivity": {"method": "Calculated by the harmonic theory of Allen and Feldman, in r²SCAN+rVV10 without spin, by our plane-wave PAW DFT code. That relaxed the cell's atoms again at its volume, to 0.003 eV/Å, and found its force constants by perturbation theory, at 500 eV and Γ. They were interpolated to 4×4×4 wavevectors, with the long-ranged forces of the Born charges. A mode's diffusivity sums its couplings to the others by the heat flux, and we gave that sum's delta function a Gaussian's standard deviation of 1 meV, which is four spacings of the lower half of the modes. The modes have Bose–Einstein statistics, and the structure is frozen at every temperature. Anharmonicity, the long free paths of sound waves, any electrons' heat and a film's interfaces are left out.", "known_error": "It usually reads low, and it failed its check on films. For about 55 bulk oxide glasses at room temperature, it gave a median 0.8 of the measured value, and 0.65 to 1.1 for eight in ten. About a quarter of those were measured as diffusivities, which we multiplied by our own heat capacities. For 19 oxide and nitride films the median was 0.8 too, but that range was 0.5 to 1.6, and it predicted the changes between one laboratory's films no better than assuming none. In–Zn and In–Ga–Zn oxides read 0.45 to 0.75, and no oxide of Hf or Zr could be checked. Other temperatures are nearly unchecked, and the cold values can be much lower still, as Si₃N₄'s was at 100 K.", "at_300_k_w_per_m_k": 0.622, "along_x_y_and_z_at_300_k_w_per_m_k": [0.62, 0.624, 0.624], "by_temperature_w_per_m_k": {"100 K": 0.344, "150 K": 0.453, "200 K": 0.528, "250 K": 0.582, "300 K": 0.622, "400 K": 0.675, "500 K": 0.705, "600 K": 0.724}}, "dielectric_response": {"method": "Perturbation theory in r²SCAN+rVV10 by our DFT code, on a shifted 2×2×2 mesh, with the ions' part from the harmonic modes at Γ. One soft mode can dominate that part in a cell.", "known_error": "These weren't themselves checked against measurements. In 356 oxide cells both constants were a median 2% above those of a method in VASP, whose static constant erred by about 25% against measured oxides. That one was 1.6 to 1.8 times too high for five of nine films with much La or Zr, and only 0.4 to 0.6 of the four highest measured constants, those of Nb₂O₅, SrTa₂O₆, LaLuO₃ and a bismuth borate.", "electronic_dielectric_constant": 4.15, "static_dielectric_constant": 19.7, "mean_born_charges_e": {"La": 4.62, "Nb": 5.82, "O": -2.45, "Ta": 6.0}}, "run_times": ["r²SCAN+rVV10 relaxation, perturbation theory with a field and Allen–Feldman sums in our DFT code (100 atoms): 613 s on 16 vCPUs (AMD EPYC)."]}